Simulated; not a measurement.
{"step": "Ru(dmpd)2* → Ru(dmpd)* + dmpd*", "covered_by": "dmpd*, 1 in the cell, or 0.6 a nm²", "abbreviations": {"dmpd": "2,4-dimethylpentadienyl, C7H11"}, "face": "Ru(0001)", "about": "Part of a network of reactions for the thermal atomic layer deposition of Ru on itself. The slab was cut from the crystal at rev-vdW-DF2's lattice (a = 2.711, c = 4.276 Å), and is 6.4 Å thick, with its lowest 50% of atoms held. In rev-vdW-DF2's tests of this slab with Cl, CO and an adatom, a finer k-mesh than the energies' moved an energy of adsorption by up to 0.01 eV (0.5%), a wider cell (where the site was the same) by 0.01 eV (0.6%), and more held layers by 0.07 eV (3.3%), where the percentages are of those energies' mean size.", "method": "Plane-wave PAW DFT in our DFT code. rev-vdW-DF2 made the structures and vibrations, from starts that learned potentials proposed, and r²SCAN+rVV10, optB88-vdW and RPBE are single points on those structures. optB88-vdW is close kin to rev-vdW-DF2, so their agreement shows little. RPBE has no dispersion, so it binds large fragments too weakly, to the slab and to each other. A star marks what is adsorbed. Energies are electronic, with no zero-point energy unless they say so. PET-MAD ran with D3 dispersion. The slab is Ru100, with its lowest 50 atoms held, in a cell of 1.59 nm² by 27.5 Å, with a dipole correction. Its k-mesh is 2×2 shifted for structures and 3×3 shifted for energies, which are extrapolated from a Gaussian smearing of 0.2 eV. Each energy had a search for lower electronic states. rev-vdW-DF2's also tested for a magnet, and the other methods have spin only where it found one. In a bond or a structure the slab's atoms are marked (s) and the layer's (l), and z is from the slab's highest atom under the layer alone. Atoms count as bonded within 1.22 times the sum of their covalent radii plus 0.1 Å, and hollows of different stacking aren't told apart. Wavenumbers are with the slab held still, so by the reduced mass the stretch of a bond to one of its atoms is too low, by up to about half where that atom is much the lighter. The layer is held still too, so the stretch of a heavy atom's bond to one of its light atoms can be several times too low. The layer's copies are spectators, and whatever the equation names is added to them. Every structure has that same count, which stay whole on the slab but are arranged anew, and its energy is taken against the layer alone, as its own search arranged it, which needn't be the lowest way. What is added can squeeze the spectators into the rest of a small cell, which can cost more than on a wide face at this coverage. Only a metal atom that is added, bare or in a complex, may bond to spectators, and not if one of its ligands is their like. Any other bond to one counts as another species, and so as another step. Whether such a layer would form, or last at a process's temperature, isn't tested here. Each reactant and product is at its lowest found, in a cell of its own with the whole layer. But Ru(dmpd)2* was sought by landing the free molecule, so a lower form may lie behind a barrier. A path may pass through such a form, and the values still count from the given one.", "the_layer_alone_in_rev-vdW-DF2": {"copies_by_their_bonds": {"C to 1 Ru (×3); C to 3 Ru (×2); H to 1 Ru": 1}}, "search": "The learned potential PET-MAD began 32 scans, tried tops in 112 further arrangements of the spectators, and refined the lowest. A further search put DFT's top on the clean face among the spectators. Another search began from a low pose of Ru(dmpd)2* that DFT had relaxed. DFT tried only the lowest few paths, and a lower one may exist. Moves between sites, of the spectators too, are taken to be faster than the step.", "known_errors": ["Against 15 barriers of small molecules on Ru, Rh, Ir and NiAl, derived from measurements (three are those of functionals that match molecular beams, one of them RPBE), the mean absolute error was 0.41 eV (46% of the mean size) in rev-vdW-DF2, 0.50 (55%) in r²SCAN+rVV10, 0.35 (39%) in optB88-vdW and 0.16 (18%) in RPBE. On average rev-vdW-DF2 put the 7 from the gas 0.56 eV (77%) too low, the 5 splittings on the surface 0.29 eV (31%) too low and the 3 recombinations 0.28 eV (22%) too high. In rev-vdW-DF2, 29 differences between them of over 0.2 eV (0.87 on average) were 58% off, and 86% had the right sign. So rev-vdW-DF2 missed our pass mark (0.2 eV and 25%, with differences under 50% off and 85% right in sign). RPBE met it. Trends between faces are barely tested. No measured case had a halogen, a precursor or a large ligand, or was on Mo or a silicide.", "In all 26 whole reactions that were checked against tabulated enthalpies (of metal halides, carbonyls and RuO₄), all four methods put the way from the gaseous precursor to the film too far uphill, by a mean 1.6 to 1.9 eV a molecule (47% to 57% of the mean size). Their spread doesn't show this error, and how it's shared among the steps is unknown.", "That check is of clean faces. Among spectators only two values were checked, water's binding among O on Ru and CO's barrier to burning among O on Rh (with 0.44 of a layer, against the measured 0.5), and the mean absolute error was 0.18 eV (20% of the mean size) in rev-vdW-DF2, 0.33 (37%) in r²SCAN+rVV10, 0.18 (21%) in optB88-vdW and 0.27 (30%) in RPBE. These are too few for a pass.", "A lower arrangement may exist. A fragment that is no step's reactant has seldom had such a start.", "Of 161 random states and tops on covered faces, a search twice as long from another seed found one lower by over 0.1 eV for 29 (18%), by 1.12 eV at most, and only a higher one for 25. It found one for 1 of the 2 that had none.", "In 14 random cases with no spin in the narrower cells, VASP's r²SCAN+rVV10 gave the saddles' heights over their two ends within 0.008 eV of this program's on average (1.0% of their mean size), and 0.04 eV at worst."], "outcome": "On the lowest proposed path DFT couldn't converge this step's saddle, so the barrier is only an estimate, which may be too high or too low. The top is no stationary point: DFT relaxed it with its reacting coordinates held where PET-MAD's path was highest, and with springs on any other bond within the adsorbate that was about to part. Its distances from the slab were held too, as a first relaxation slid away from that point or was otherwise unsound. ", "in_rev-vdW-DF2": {"apart": {"Ru(dmpd)2*": "C to 1 Ru (×2); C to 3 Ru; H to 1 Ru"}, "at_the_top": {"bonds_to_the_slab_Å": {"H21–Ru(s)": [1.96], "C30–Ru(s)": [2.23], "C31–Ru(s)": [2.15, 2.29, 2.39], "H33–Ru(s)": [1.96]}, "own_bonds_Å": {"Ru1–C2": 2.09, "Ru1–C5": 2.26, "C2–C5": 1.45, "C5–C6": 1.5, "Ru1–C10": 2.22, "C5–C10": 1.41, "Ru1–C12": 2.1, "C10–C12": 1.45, "Ru1–C13": 2.11, "C12–C13": 1.43, "C12–C16": 1.5, "Ru1–C20": 2.06, "C20–H21": 1.14, "C20–C23": 1.45, "C23–C24": 1.51, "C23–C28": 1.39, "C28–C30": 1.45, "C30–C31": 1.47, "Ru1–H32": 1.94, "C31–H32": 1.18, "C31–H33": 1.16, "C30–C34": 1.52}, "bader_charge_e": -0.32, "bader_charges_e": {"Ru1": 0.63, "C2": -0.1, "C5": -0.06, "C6": 0.02, "C10": -0.1, "C12": -0.07, "C13": -0.09, "C16": 0.02, "C20": -0.22, "C23": -0.04, "C24": 0.03, "C28": -0.04, "C30": -0.07, "C31": -0.31, "C34": 0.01}, "work_function_eV": {"the_layer_alone": 4.45, "with_it": 3.79}, "wavenumbers_cm-1": "100i 31 36 48 57 65 78 89 106 124 148 163 168 181 196 211 215 228 236 280 308 321 361 366 385 401 404 432 446 456 466 487 513 534 549 589 597 632 718 767 770 803 810 821 844 866 875 905 932 945 965 976 982 988 992 996 1002 1009 1010 1038 1053 1057 1100 1121 1159 1183 1188 1273 1301 1318 1337 1347 1349 1351 1355 1361 1377 1388 1406 1417 1423 1424 1431 1433 1444 1445 1474 1484 1505 2179 2355 2441 2752 2877 2888 2902 2907 2946 2967 2975 2975 2992 2997 3001 3001 3008 3013 3022 3027 3038 3068", "to_the_nearest_spectators_Å": ["H17–H(l) 1.92"]}}, "notes": ["The clean face's top is no saddle.", "The two faces' tops are bound in unlike ways, so their difference includes a change of path.", "In RPBE the reactant lies above the free molecule at this structure, so barriers and rates from that state mean little there."], "doubts": ["The barrier to getting through the layer from the gas has no estimate here, and may be what limits this step."], "run_times": ["a search for a fragment's layers with the learned potential PET-MAD (244 atoms): 5,777 s on 16 vCPUs (AMD EPYC).", "anneals by molecular dynamics, and relaxations with a learned potential, and not DFT (118 atoms): 135 s on one shared H100.", "relaxations with a learned potential, and not DFT (118 atoms): 2 s on one shared H100.", "rev-vdW-DF2 relaxation of a slab in our DFT code, 5 runs (118 atoms): 189 to 441 s each on 16 vCPUs (AMD EPYC).", "rev-vdW-DF2 single point on a slab in our DFT code, with a search for lower electronic states, 3 runs (118 to 155 atoms): 143 to 1,701 s each on 16 vCPUs (AMD EPYC, Intel Xeon).", "a search for a fragment's poses with the learned potential PET-MAD (137 atoms): 585 s on 16 vCPUs (AMD EPYC).", "a search for a step's saddles with the learned potential PET-MAD, 4 runs (137 to 155 atoms): 1,294 to 6,726 s each on 16 vCPUs (AMD EPYC).", "a search for a fragment's poses among spectators with the learned potential PET-MAD (155 atoms): 978 s on 16 vCPUs (Intel Xeon).", "rev-vdW-DF2 search for a saddle and its ends in our DFT code, with the learned potential PET-MAD choosing the steps, 2 runs (155 atoms): 15,364 to 16,909 s each on 16 vCPUs (AMD EPYC, Intel Xeon).", "r²SCAN+rVV10 single point on a slab in our DFT code, with a search for lower electronic states, 2 runs (118 to 155 atoms): 370 to 454 s each on 16 vCPUs (AMD EPYC).", "optB88-vdW single point on a slab in our DFT code, with a search for lower electronic states, 2 runs (118 to 155 atoms): 124 to 132 s each on 16 vCPUs (AMD EPYC).", "RPBE single point on a slab in our DFT code, with a search for lower electronic states, 2 runs (118 to 155 atoms): 78 to 143 s each on 16 vCPUs (AMD EPYC).", "rev-vdW-DF2 relaxation of a held top in our DFT code, with the learned potential PET-MAD choosing the steps (155 atoms): 189 s on 16 vCPUs (AMD EPYC).", "rev-vdW-DF2 force constants of an adsorbate by finite differences in our DFT code, 7 runs (155 atoms): 1,110 to 2,598 s each on 16 vCPUs (AMD EPYC, Intel Xeon)."]}